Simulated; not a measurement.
{"formula": "CeFe4P12", "space_group": "Im-3", "property": "the elastic constants, and the bulk, shear and Young's moduli, in a hybrid", "method": {"name": "small strains in a hybrid, starting from the crystal as relaxed in r²SCANh", "program": "dft", "run_in": "r²SCANh", "in_general": "The crystal is strained slightly along each independent direction, in the hybrid that relaxed it and its own magnetic order. Each cell's atoms are relaxed on a coarse k-mesh, and r²SCAN's change of stress on a fine one corrects for that, except in a magnetic or correlated insulator, or where a strain nearly closes r²SCAN's gap. The moduli are Hill's means at 0 K. The DFT code relaxes the crystal and each strained cell's atoms, and gives the stresses. Our own scripts combine them and fit the constants."}, "structure": {"cell": {"a": 7.739}, "sites": [["Ce", "2a", 0, 0, 0], ["Fe", "8c", 0.25, 0.25, 0.25], ["P", "24g", 0, 0.1505, 0.3526]], "relaxed_in": "r²SCANh", "starting_structure": "a calculated one from the Materials Project"}, "values": {"bulk_modulus_in_GPa": 166, "shear_modulus_in_GPa": 149, "Young's_modulus_in_GPa": 344}, "notes_on_the_results": {"notes": ["The DFT code strained the relaxed crystal in r²SCANh. Its largest moment is 0.66 μB. Its stresses are corrected for a coarse k-mesh by runs of r²SCAN.", "Elastic constants in GPa (atoms relaxed under strains of about 1%): C₁₁ = 376, C₁₂ = 60.7, C₄₄ = 144.", "A polycrystal, by Hill's mean: bulk modulus 166 GPa, shear modulus 149 GPa, Young's modulus 344 GPa, Poisson's ratio 0.15.", "Held at r²SCANh's lattice and not its own, and with its atoms relaxed, r²SCAN gives a bulk modulus of 175 GPa and a shear modulus of 148 GPa."], "on_the_method": {"caveats": ["The DFT code strained the relaxed crystal in r²SCANh. Its largest moment is 0.66 μB. Its stresses are corrected for a coarse k-mesh by runs of r²SCAN."]}}, "run_times": {"this_calculation": ["r²SCAN relaxation in a fixed cell for the elastic constants, 6 runs (17 atoms, 6×6×6 k-mesh, spin-polarised): from 20 s (3 steps) to 1.7 min (4 steps) on 16 vCPUs (AMD EPYC), summing to 6.5 min.", "r²SCANh relaxation in a fixed cell for the elastic constants, 3 runs (17 atoms, 32 k-points, spin-polarised): from 3.2 min (3 steps) to 17 min (4 steps) on 16 vCPUs (AMD EPYC), summing to 29 min.", "r²SCAN single point for the elastic constants, 8 runs (17 atoms, spin-polarised): from 31 s to 2.0 min (both of those: 32 k-points) on 4 vCPUs (Intel Xeon), summing to 9.2 min.", "r²SCAN single point for the elastic constants, 4 runs (17 atoms, 6×6×6 k-mesh, spin-polarised): 46 s to 2.1 min each on 16 vCPUs, summing to 6.2 min.", "Together these used 12 vCPU-hours."]}}